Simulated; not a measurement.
{"formula": "Ba2Cd2As3", "space_group": "C2/m", "property": "Seebeck coefficient against doping and temperature", "of": {"carriers": "electrons"}, "method": {"name": "Boltzmann equation at a constant relaxation time, on HSE06's bands with spin–orbit coupling, as our own script fitted them to its levels and r²SCAN's", "program": "The DFT code and BoltzTraP2 26.3.1", "known_error": "In our tests on 16 doped crystals with gaps under 1 eV in r²SCAN, it missed 66 measured coefficients by 20 μV/K in the median, and nine in ten by under 70."}, "notes": ["BoltzTraP2 interpolated the bands from 200 k-points that symmetry leaves distinct, and misses further points near the edges by about 1 meV.", "Each mass is that of one parabolic band with as many electrons and the same conductivity or Seebeck coefficient. Those are of the electrons alone, and count the undoped crystal's own among them.", "The values without an axis are for grains of all orientations side by side. In so low a symmetry the axes are the conductivity's principal ones, which are found anew at each doping and temperature.", "While one sign of carrier conducts, the coefficient depends on how the relaxation time changes with energy, and not on its length. The second set of values has scattering in proportion to the density of states, which in doped crystals missed measurements by more, nearly always falling short, and sometimes had the wrong sign.", "The highest power factor is sought among the dopings of 10¹⁷ to 10²¹ per cm³ that give the coefficient the carriers' own sign, and leave the Fermi level within 0.5 eV of the gap.", "Doping only moves the Fermi level in the static crystal's bands, which is crude at 10²¹ per cm³. Phonon drag and polarons are left out, and whether the crystal can be so doped or so heated isn't calculated."], "caution": "Some of these results are doubtful; see the notes after them.", "values": {"net_doping_per_cm3": [1e+18, 1e+19, 1e+20, 1e+21], "seebeck_coefficient_microvolt_per_K": {"300 K": [-423, -236, -80, -8], "600 K": [-506, -319, -137, -23], "900 K": [-188, -349, -176, -42]}, "seebeck_coefficient_with_scattering_by_density_of_states_microvolt_per_K": {"300 K": [-330, -153, -45, 17], "600 K": [-441, -254, -94, 20], "900 K": [-213, -298, -130, 13]}, "seebeck_coefficient_by_axis_microvolt_per_K": {"best conducting": {"300 K": [-427, -240, -84, -18], "600 K": [-508, -325, -141, -35], "900 K": [-118, -349, -182, -53]}, "second": {"300 K": [-418, -230, -73, 6], "600 K": [-502, -311, -130, -6], "900 K": [-276, -347, -169, -28]}, "third": {"300 K": [-427, -240, -91, 6], "600 K": [-520, -331, -145, -2], "900 K": [-300, -361, -177, -20]}}, "conductivity_over_relaxation_time_1e18_per_ohm_m_s": {"300 K": [0.091, 0.88, 7.1, 28], "600 K": [0.074, 0.72, 6.2, 28], "900 K": [0.16, 0.62, 5.4, 27]}, "conductivity_over_relaxation_time_by_axis_1e18_per_ohm_m_s": {"best conducting": {"300 K": [0.13, 1.3, 11, 50], "600 K": [0.11, 1.1, 9.6, 49], "900 K": [0.28, 0.96, 8.5, 47]}, "second": {"300 K": [0.13, 1.2, 9.2, 31], "600 K": [0.096, 0.93, 7.8, 30], "900 K": [0.18, 0.77, 6.6, 29]}, "third": {"300 K": [0.016, 0.15, 1.3, 4.2], "600 K": [0.014, 0.14, 1.2, 4.1], "900 K": [0.028, 0.12, 1.1, 4.1]}}, "undoped_seebeck_coefficient_microvolt_per_K": {"600 K": -61, "900 K": -34}, "undoped_seebeck_coefficient_with_scattering_by_density_of_states_microvolt_per_K": {"600 K": -195, "900 K": -89}, "undoped_seebeck_coefficient_by_axis_microvolt_per_K": {"best conducting": {"600 K": 61, "900 K": 47}, "second": {"600 K": -234, "900 K": -148}, "third": {"600 K": -274, "900 K": -201}}, "undoped_conductivity_over_relaxation_time_1e18_per_ohm_m_s": {"600 K": 0.011, "900 K": 0.15}, "undoped_conductivity_over_relaxation_time_by_axis_1e18_per_ohm_m_s": {"best conducting": {"600 K": 0.02, "900 K": 0.27}, "second": {"600 K": 0.012, "900 K": 0.16}, "third": {"600 K": 0.0018, "900 K": 0.024}}, "undoped_carriers_of_each_sign_per_cm3": {"600 K": 8.5e+16, "900 K": 1.3e+18}, "fermi_level_above_the_conduction_band_bottom_eV": {"300 K": [-0.05, 0.01, 0.12, 0.47], "600 K": [-0.18, -0.06, 0.09, 0.45], "900 K": [-0.28, -0.15, 0.06, 0.44]}, "conductivity_mass_in_electron_masses": {"300 K": [0.31, 0.32, 0.4, 1.0], "600 K": [0.39, 0.39, 0.45, 1.0], "900 K": [0.47, 0.47, 0.52, 1.1]}, "seebeck_mass_in_electron_masses": {"300 K": [0.58, 0.6, 0.6, 0.27], "600 K": [0.59, 0.59, 0.58, 0.38], "900 K": [0.57, 0.57, 0.56, 0.47]}, "highest_power_factor_over_relaxation_time_1e10_W_per_m_K2_s": {"300 K": 6.1, "600 K": 12, "900 K": 17}, "doping_at_that_power_factor_per_cm3": {"300 K": 3e+19, "600 K": 7e+19, "900 K": 1e+20}, "seebeck_coefficient_at_that_power_factor_microvolt_per_K": {"300 K": -150, "600 K": -168, "900 K": -173}, "gap_of_these_bands_eV": 0.65}, "structure": {"cell": {"a": 17.216, "b": 4.56, "c": 12.747, "beta": 126.73}, "sites": [["Ba", "4i", 0.1077, 0, 0.4521], ["Ba", "4i", 0.2314, 0, 0.8318], ["Cd", "4i", 0.0893, 0, 0.1512], ["Cd", "4i", 0.4584, 0, 0.1855], ["As", "4i", 0.1156, 0, 0.9607], ["As", "4i", 0.3482, 0, 0.7005], ["As", "4i", 0.4278, 0, 0.383]], "relaxed_in": "r²SCAN+rVV10", "starting_structure": "a measured one from the Crystallography Open Database"}, "ground_state": {"method": "r²SCAN+rVV10", "program": "dft", "energy_above_hull_meV_per_atom": 0, "magnetic_order": "none"}, "notes_on_the_results": {"notes": ["The bands are r²SCAN's, corrected by a fit to HSE06's own levels at 37 k-points. Near the edges the fit misses a point that is left out of it by about 4 meV, on average.", "The bands have a gap of 0.65 eV, against a gap of 0.34 eV in r²SCAN with spin–orbit coupling. HSE06 was made self-consistent on a thin k-mesh, which can widen a narrow gap by about 0.05 eV.", "Within 0.3 eV of their bottom, the conduction bands have minima at the zone-boundary point k = (1, 0, 0) (one valley) and at a point near k = (0.14, 0, 0.25) (2 valleys, 0.04 eV higher). Here k is in the reciprocal axes of the conventional cell. Valleys with a barrier of under 15 meV between them count as one.", "The undoped crystal's own electrons and holes change the coefficient by 10 μV/K or more up to 10¹⁹ per cm³ at 900 K, and the second set's often at heavier doping and lower temperature too. Those values hang on the gap, and on giving electrons and holes the same relaxation time.", "The undoped values hang on the gap, and the coefficient above all on the assumption that electrons and holes have the same relaxation time. At 600 K they hold only for a perfect crystal, since a real one's defects can outnumber so few carriers. At 300 K the gap is too wide for the sums to give them.", "The remaining notes are on the crystal's structure and ground state.", "In r²SCAN+rVV10, a gap as narrow as this crystal's is often half the real one, or less."]}, "run_times": {"this_property": ["r²SCAN single point (14 atoms, 30 k-points): 15 s on 4 vCPUs (AMD EPYC).", "r²SCAN single point (14 atoms, 108 k-points): 13 s on 16 vCPUs (AMD EPYC).", "r²SCAN single point with band energies, 2 runs (14 atoms, 81 k-points): 9 s (bands at 31 k-points) and 19 s (bands at 115 k-points) on 16 vCPUs (AMD EPYC).", "r²SCAN+SOC single point with band energies, 6 runs (14 atoms, 54 k-points): from 35 s (bands at 7 k-points) to 78 s (bands at 52 k-points) on 16 vCPUs (Intel Xeon), summing to 6.7 min.", "Gaussian-process model of a hybrid's correction to the bands, 3 runs: 1 to 2 s each on 4 vCPUs (AMD EPYC), summing to 5 s.", "HSE06+SOC single point with band energies, 5 runs (14 atoms, 16 k-points, bands at 6 k-points, light settings): 2.2 to 3.9 min each on 32 vCPUs (Intel Xeon), summing to 17 min.", "BoltzTraP2, band interpolation and Boltzmann transport (14 atoms, 10 bands, 200 irreducible k-points): 4 s on 4 vCPUs (AMD EPYC).", "BoltzTraP2, band interpolation and search for valleys (14 atoms, 10 bands, 200 irreducible k-points): 3 s on 4 vCPUs (AMD EPYC).", "Together these used 11 vCPU-hours."]}}